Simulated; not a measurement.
{"formula": "Cs3LiTh2S6", "space_group": "C2/m", "property": "band gap", "method": {"name": "HSE06, without phonons or spin–orbit coupling, but for the values that name the coupling", "program": "dft", "known_error": "In our tests on 150 semiconductors to which it gave 1 to 4 eV, HSE06 missed the measured gap by 0.3 eV on average, and was up to about 1 eV too narrow in ionic ones."}, "notes": ["HSE06's band edges were sought on its k-mesh, at points where the ground state's bands lie at or near their edges, and where its own levels pointed to a narrower gap. So a place that symmetry doesn't fix is usually taken from those bands, and is only rough.", "The change that spin–orbit coupling makes to the gap is from HSE06 made self-consistent with it.", "Coordinates of k are in the reciprocal axes of the conventional cell."], "structure": {"cell": {"a": 7.232, "b": 12.577, "c": 8.361, "beta": 106.46}, "sites": [["Cs", "2a", 0, 0, 0], ["Cs", "4g", 0, 0.3427, 0], ["Li", "2d", 0, 0.5, 0.5], ["Th", "4h", 0, 0.167, 0.5], ["S", "4i", 0.2164, 0, 0.6817], ["S", "8j", 0.2373, 0.3248, 0.6894]], "relaxed_in": "r²SCAN+rVV10", "starting_structure": "a calculated one from the Alexandria database"}, "values": {"band_gap_eV": 3.58, "gap_type": "indirect", "valence_top_at": "near k = (0.08, 0.99, −0.33)", "conduction_bottom_at": "zone-boundary point k = (0.5, 0.5, −0.5)", "least_direct_gap_eV": 3.64, "least_direct_gap_at": "zone-boundary point k = (0, 1, 0)", "band_gap_with_spin_orbit_eV": 3.55, "least_direct_gap_with_spin_orbit_eV": 3.6}, "ground_state": {"method": "r²SCAN+rVV10", "program": "dft", "energy_above_hull_meV_per_atom": 27, "band_gap_eV": 3.0, "band_gap_with_spin_orbit_eV": 2.97, "magnetic_order": "none"}, "run_times": {"this_property": ["HSE06 single point with band energies, 2 runs (12 atoms): 21 s (12 k-points, bands at 3 k-points) and 30 s (30 k-points, bands at 6 k-points) on 16 vCPUs (Intel Xeon).", "HSE06+SOC single point with band energies (12 atoms, 12 k-points, bands at 3 k-points): 2.7 min on 16 vCPUs (Intel Xeon).", "Together these used 57 vCPU-minutes."]}}